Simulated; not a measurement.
{"formula": "PtGeSe", "space_group": "Pca2_1", "property": "point defect", "of": {"defect": "interstitial H"}, "method": {"name": "r²SCAN supercell at one k-point, searched from several starting structures in PBEsol, corrected for its size, and set against HSE06's band edges", "program": "VASP 6.6.1, with our DFT code for the band edges and the permittivity, and pydefect 0.10.1 for the correction", "known_error": "Hydrogen's levels were 0.07 eV from measured ones on average in eight semiconductors; formation energies were 0.5 eV off for Schottky and Frenkel pairs, nearly all in halides, and a like calculation of neutral oxygen vacancies was 0.8 eV off."}, "notes": ["Charges from +1 to −1 were calculated, in a supercell of 48 atoms whose images lie 10.5 Å apart. There, at one mean-value k-point, away from Γ, VASP relaxed 13 defect structures with PBEsol, and then, with r²SCAN, the best at each charge that the defect held. A relaxation stops, often at its first step in the second functional, once it is predicted to gain under 4 meV more in the first or 8 meV in the second, and that gain is counted. One that runs out of steps may have up to 50 meV left. The size correction (after Kumagai and Oba) uses a static permittivity of 23 to 26 by axis.", "This method can miss carriers that trap themselves on low-spin Co in its oxides, so it may miss one on Pt here, and a shallow level may in truth be deep.", "H₂ is taken as no richer than at 1000 K and 1 bar, and all else is at 0 K.", "Only its likeliest places were calculated, so a lower one may have been missed. Only the nearest neighbours are listed, so longer bonds may be left out."], "caution": "Some of these results are doubtful; see the notes after them.", "values": {"host_band_gap_eV": 0.85, "stable_charges": [1, 0], "transition_levels": [{"charges": "+1/0", "above_valence_band_eV": 0.85, "below_conduction_band_eV": 0.01, "kind": "shallow donor"}], "formation_energy_with_fermi_level_at_valence_band_top_eV": {"+1": 1.07, "0": 1.92}, "formation_energy_with_fermi_level_in_mid_gap_eV": 1.5, "growth_for_these_energies": {"favours_the_defect": "most", "chemical_potentials_from_elements_at_0_K_eV": {"H": -0.71}, "in_equilibrium_with": ["H₂ gas at 1000 K and 1 bar"]}}, "structure": {"cell": {"a": 6.054, "b": 6.111, "c": 6.025}, "sites": [["Pt", "4a", -0.0095, 0.2605, 0], ["Ge", "4a", 0.1177, 0.6253, 0.1212], ["Se", "4a", 0.1166, 0.1368, 0.3886]], "relaxed_in": "r²SCAN", "starting_structure": "a measured one from the Crystallography Open Database"}, "ground_state": {"method": "r²SCAN", "program": "our DFT code", "energy_above_hull_meV_per_atom": 0, "magnetic_order": "none"}, "notes_on_the_results": {"notes": ["Aligned by the mean electrostatic potential, HSE06's valence-band top lies 0.16 eV below r²SCAN's, and its conduction-band bottom 0.08 eV above r²SCAN's, whose gap is 0.61 eV with the supercell's settings. These values leave out spin–orbit coupling, which hardly changes the ground state's gap. Unless it is said below, a deep level stays put while those edges move, so its depth changes by that edge's shift.", "The level (+1/0) is shallow: no deeper state of its electron was found by a search that began in PBEsol, and a hydrogen-like model with a calculated band mass of 0.19 free-electron masses binds it by under 0.01 eV.", "At a charge of +1, it has 1 Pt at 1.57 Å and 1 Ge at 1.86 Å.", "With the Fermi level at the valence-band top, the formation energy is 3.58 eV at a charge of −1. By these runs that charge is never stable, and in a larger cell the defect may not keep it.", "The remaining notes are on the crystal's structure and ground state.", "At its size, the gap in r²SCAN is typically 20 to 40% too narrow, by our tests, and can be under half the real one."]}, "run_times": {"this_property": ["Our DFT code, HSE06 single point with band energies (12 atoms, 5×5×5 k-mesh, bands at 6 k-points): 4.4 min on 16 vCPUs (AMD EPYC).", "Our DFT code, HSE06 single point (12 atoms, 5×5×5 k-mesh): 2.8 min on 16 vCPUs (AMD EPYC).", "Our DFT code, r²SCAN single point with band energies (12 atoms, 5×5×5 k-mesh, bands at 4 k-points): 18 s on 4 vCPUs (AMD EPYC).", "Our DFT code, r²SCAN DFPT Γ-point phonons, permittivity and Born charges with their ground state (12 atoms, 96 k-points, 8×8×8 k-mesh for the density and further k-points of its own for the field's response): 3.2 min on 16 vCPUs (AMD EPYC).", "pydefect, finite-size charge corrections, 13 runs: 2 s each on 4 vCPUs (AMD EPYC), summing to 26 s.", "Its runs, timed or not, include those on the perfect crystal, and any on an element, but not those behind its hull of competing phases."]}}